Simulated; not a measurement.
{"formula": "Ba4GaBr3", "space_group": "P2/c", "property": "magnetic ground state among collinear orders", "method": {"name": "r²SCAN+rVV10", "program": "dft", "known_error": "On oxides and halides that come out as metals without a U in our tests, it told rightly whether a magnet has a net moment or is an antiferromagnet in 25 of 44, and gave moments to 32 of 38 that have no magnetic order. Its competing phases and elements may have used any of our builds. Put on one zero, their energies agreed within 0.13 meV per atom in nine of ten, but about one magnetic run in fifty ended in another state."}, "notes": ["The moments are spins alone, and a site's is that within a sphere whose radius is about 0.4 of its atom's shortest bond.", "Without a U, r²SCAN+rVV10 can turn an insulating oxide or halide with moments into a metal."], "caution": "Some of these results are doubtful; see the notes after them.", "values": {"magnetic_order": "ferromagnetic", "kind_of_order_is_decided_in_this_method": false, "net_moment_μB_per_formula_unit": 0.34, "magnetisation_T": 0.013, "site_moments_μB": {"Ga": 0.12}, "spin_polarisation_at_fermi_level_percent": -46, "list_of_orders": [{"order": "parallel spins", "energy_meV_per_magnetic_atom": 0}, {"order": "no moments", "energy_meV_per_magnetic_atom": 2.3}]}, "structure": {"cell": {"a": 8.156, "b": 9.542, "c": 8.297, "beta": 109.01}, "sites": [["Ba", "4g", 0.2425, 0.1157, 0.004], ["Ba", "4g", 0.2375, 0.3681, 0.4858], ["Ga", "2e", 0, 0.1324, 0.25], ["Br", "2e", 0, 0.6253, 0.25], ["Br", "2f", 0.5, 0.3864, 0.25], ["Br", "2f", 0.5, 0.8577, 0.25]], "relaxed_in": "r²SCAN+rVV10", "starting_structure": "a calculated one from the Alexandria database"}, "ground_state": {"method": "r²SCAN+rVV10", "program": "dft", "energy_above_hull_meV_per_atom": 26}, "notes_on_the_results": {"notes": ["By their coarse meshes of k-points, the list's energies can be several meV off.", "The polarisation is averaged over about 0.1 eV, and is negative since it favours the minority spin.", "The magnetic order is undecided, since the lowest states are too close to rank with confidence. One of them has no moments, and the values are for another. DFT often gives a metal weak moments that the real one lacks, so this one's may not be real.", "No state is clearly lower than this one, of those found from seven collinear starts. The list's distances and energies, per Ga, are from rougher runs with fewer k-points, on the structure relaxed from parallel spins. With the two compared states relaxed and with the full k-points, the best other state lies 2.7 meV per Ga higher. One rougher run, whose opposed spins are slight within the atomic spheres, ended 0.3 meV per Ga above parallel spins, and isn't counted among the other states."]}}